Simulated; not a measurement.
{"fragment": "Rh(CH2CHCHCH2)Cp", "formula": "RhC9H11", "covered_by": "NH*, 14 in the cell, or 7.9 a nm²", "abbreviations": {"Cp": "cyclopentadienyl, C5H5"}, "face": "Rh(211)", "about": "Part of a network of reactions for the thermal atomic layer deposition of Rh on itself. The slab was cut from the crystal at rev-vdW-DF2's lattice (a = 3.811 Å), and is 8.4 Å thick, with its lowest 50% of atoms held. It has (111) terraces three atoms wide, between (100) steps. In rev-vdW-DF2's tests of this slab with Cl, CO and an adatom, a finer k-mesh than the energies' moved an energy of adsorption by up to 0.02 eV (1.3%), a wider cell (where the site was the same) by 0.006 eV (0.4%), and more held layers by 0.03 eV (1.7%), where the percentages are of those energies' mean size. The clean slab has no moment in rev-vdW-DF2, but r²SCAN+rVV10 has a magnetic state that is 2 meV an atom lower, which isn't used.", "method": "Plane-wave PAW DFT in our DFT code. rev-vdW-DF2 made the structures and vibrations, from starts that learned potentials proposed, and r²SCAN+rVV10, optB88-vdW and RPBE are single points on those structures. optB88-vdW is close kin to rev-vdW-DF2, so their agreement shows little. RPBE has no dispersion, so it binds large fragments too weakly, to the slab and to each other. A star marks what is adsorbed. Energies are electronic, with no zero-point energy unless they say so. PET-MAD ran with D3 dispersion. The slab is Rh120, with its lowest 60 atoms held, in a cell of 1.78 nm² by 27.5 Å, with a dipole correction. Its k-mesh is 2×2 shifted for structures and 2×2 shifted for energies, which are extrapolated from a Gaussian smearing of 0.2 eV. Each energy had a search for lower electronic states. rev-vdW-DF2's also tested for a magnet, and the other methods have spin only where it found one. In a bond or a structure the slab's atoms are marked (s) and the layer's (l), and z is from the slab's highest atom under the layer alone. Atoms count as bonded within 1.22 times the sum of their covalent radii plus 0.1 Å, and hollows of different stacking aren't told apart. Wavenumbers are with the slab held still, so by the reduced mass the stretch of a bond to one of its atoms is too low, by up to about half where that atom is much the lighter. The layer is held still too, so the stretch of a heavy atom's bond to one of its light atoms can be several times too low. The layer's copies are spectators, and whatever the equation names is added to them. Every structure has that same count, which stay whole on the slab but are arranged anew, and its energy is taken against the layer alone, as its own search arranged it, which needn't be the lowest way. What is added can squeeze the spectators into the rest of a small cell, which can cost more than on a wide face at this coverage. Only a metal atom that is added, bare or in a complex, may bond to spectators, and not if one of its ligands is their like. Any other bond to one counts as another species, and so as another step. Whether such a layer would form, or last at a process's temperature, isn't tested here.", "the_layer_alone_in_rev-vdW-DF2": {"copies_by_their_bonds": {"N to 3 Rh": 10, "N to 4 Rh": 4}}, "known_errors": ["Against 9 binding energies of H, O and small molecules on Ru, Rh and Ir, derived from measurements, the mean absolute error was 0.33 eV (29% of the mean size) in rev-vdW-DF2, 0.49 (43%) in r²SCAN+rVV10, 0.33 (29%) in optB88-vdW and 0.29 (25%) in RPBE. In rev-vdW-DF2, all of them were too strong. RPBE's error is mostly that of NH₃ and two alkanes, which it binds too weakly or not at all. In rev-vdW-DF2, 7 differences between them of over 0.2 eV (0.61 on average) were 25% off, and 100% had the right sign. So rev-vdW-DF2 missed our pass mark (0.2 eV and 25%, with differences under 50% off and 85% right in sign). Trends between faces are barely tested. No measured case had a halogen, a precursor or a large ligand, or was on Mo or a compound.", "In all 26 whole reactions that were checked against tabulated enthalpies (of metal halides, carbonyls and RuO₄), all four methods put the way from the gaseous precursor to the film too far uphill, by a mean 1.6 to 1.9 eV a molecule (47% to 57% of the mean size). Their spread doesn't show this error, and how it's shared among the steps is unknown.", "That check is of clean faces. Among spectators only two values were checked, water's binding among O on Ru and CO's barrier to burning among O on Rh (with 0.44 of a layer, against the measured 0.5), and the mean absolute error was 0.18 eV (20% of the mean size) in rev-vdW-DF2, 0.33 (37%) in r²SCAN+rVV10, 0.18 (21%) in optB88-vdW and 0.27 (30%) in RPBE. These are too few for a pass.", "A lower arrangement may exist. A fragment that is no step's reactant has seldom had such a start.", "Of 161 random states and tops on covered faces, a search twice as long from another seed found one lower by over 0.1 eV for 29 (18%), by 1.12 eV at most, and only a higher one for 25. It found one for 1 of the 2 that had none.", "In 14 random cases with no spin in the narrower cells, VASP's r²SCAN+rVV10 gave the saddles' heights over their two ends within 0.008 eV of this program's on average (1.0% of their mean size), and 0.04 eV at worst."], "search": "The learned potential PET-MAD relaxed 56 starts, and then 32 changes to the lowest. The starts brought the free molecule down onto the layer or into a hole in it, or took its poses from the clean face, so a lower form may lie behind a barrier. Some were set aside, as two spectators came within bonding distance (2 starts). Another learned potential relaxed the lowest again. DFT relaxed 5 of the proposed structures.", "reaction": "Rh(CH2CHCHCH2)Cp(g) → Rh(CH2CHCHCH2)(Cp)*", "its_energy_eV": {"covered": {"rev-vdW-DF2": -0.96, "r²SCAN+rVV10": -1.19, "optB88-vdW": -1.15, "RPBE": 0.31, "range": "1.50 eV, 166% of their mean size (0.23 eV without RPBE)", "signs": "differ, but only by RPBE's"}, "clean": {"rev-vdW-DF2": -3.84, "r²SCAN+rVV10": -4.38, "optB88-vdW": -3.79, "RPBE": -1.25}}, "rise_from_the_clean_face_eV": {"rev-vdW-DF2": 2.88, "r²SCAN+rVV10": 3.19, "optB88-vdW": 2.64, "RPBE": 1.56, "range": "1.63 eV, 63% of their mean size (0.55 eV without RPBE)", "signs": "agree"}, "entrance": "PET-MAD pressed the molecule through the layer onto the slab and lifted it off in several ways, and DFT relaxed only the highest point of the lowest one or two, with the height of its centre held and springs that keep its bonds from stretching far, which can raise it. A point whose layer then moved by over 0.8 Å is passed over, so the easiest way in may be lower. It lay 4.0 Å from the slab, and at -0.40 eV against the free molecule in rev-vdW-DF2. So no clear barrier over the gas was seen, but the potential may hide one further in.", "in_rev-vdW-DF2": {"bonded": "it lies clear of the slab", "bonded_on_the_clean_face": "Rh to 5 Rh; C to 2 Rh; C to 1 Rh (×4)", "bonds_to_the_slab_Å": "none, and the nearest contact is 2.93 Å", "own_bonds_Å": {"Rh1–C2": 2.16, "Rh1–C5": 2.11, "C2–C5": 1.43, "Rh1–C7": 2.12, "C5–C7": 1.43, "Rh1–C9": 2.17, "C7–C9": 1.43, "Rh1–C12": 2.28, "Rh1–C14": 2.21, "C12–C14": 1.43, "Rh1–C16": 2.22, "C14–C16": 1.43, "Rh1–C18": 2.21, "C16–C18": 1.44, "Rh1–C20": 2.27, "C12–C20": 1.42, "C18–C20": 1.44}, "bader_charge_e": -0.02, "bader_charges_e": {"Rh1": 0.46, "C2": -0.12, "C5": -0.09, "C7": -0.09, "C9": -0.14, "C12": -0.09, "C14": -0.1, "C16": -0.13, "C18": -0.11, "C20": -0.09}, "work_function_eV": {"the_layer_alone": 3.48, "with_it": 3.26}, "wavenumbers_cm-1": "30 35 47 55 65 79 91 148 163 292 339 341 359 386 401 481 487 574 584 654 766 771 792 808 814 820 824 876 885 896 901 918 940 957 987 998 1023 1038 1040 1043 1101 1157 1184 1243 1332 1336 1357 1397 1408 1409 1451 1461 2967 2985 3048 3062 3071 3082 3083 3100 3119 3137 3152", "to_the_nearest_spectators_Å": ["H17–H(l) 2.27", "H10–H(l) 2.36", "H19–H(l) 2.68"], "structure_Å": "Rh1 0.00 0.00 3.60; C2 2.10 -0.45 3.35; H3 2.29 -0.82 2.34; H4 2.82 0.29 3.70; C5 1.50 -1.29 4.35; H6 1.78 -1.25 5.40; C7 0.35 -2.06 3.94; H8 -0.23 -2.60 4.69; C9 -0.07 -1.91 2.59; H10 0.65 -1.92 1.76; H11 -1.06 -2.30 2.31; C12 -1.85 0.87 4.60; H13 -2.52 0.30 5.24; C14 -1.94 0.97 3.17; H15 -2.69 0.51 2.52; C16 -0.89 1.83 2.71; H17 -0.72 2.13 1.67; C18 -0.11 2.19 3.86; H19 0.78 2.82 3.86; C20 -0.72 1.62 5.02; H21 -0.37 1.73 6.05; H(l) -1.91 3.79 0.70; H(l) 2.46 -3.43 1.65; H(l) 0.85 4.34 1.65"}, "notes": ["Rh(CH2CHCHCH2)(Cp)* is bound differently on the clean face (Rh to 5 Rh; C to 2 Rh; C to 1 Rh (×4)), so the two faces' values are of unlike states."], "run_times": ["a search for a fragment's layers with the learned potential PET-MAD (200 atoms): 6,459 s on 16 vCPUs (Intel Xeon).", "anneals by molecular dynamics, and relaxations with a learned potential, and not DFT (148 atoms): 104 s on one shared H100.", "relaxations with a learned potential, and not DFT, 2 runs (148 to 169 atoms): 1 s each on one shared H100.", "rev-vdW-DF2 relaxation of a slab in our DFT code, 9 runs (148 to 169 atoms): 178 to 2,997 s each on 16 vCPUs (AMD EPYC, Intel Xeon).", "rev-vdW-DF2 single point on a slab in our DFT code, with a search for lower electronic states, 7 runs (148 to 169 atoms): 104 to 2,606 s each on 16 vCPUs (AMD EPYC, Intel Xeon).", "a search for a fragment's poses with the learned potential PET-MAD (141 atoms): 1,648 s on 16 vCPUs (AMD EPYC).", "a search for a fragment's poses among spectators with the learned potential PET-MAD (169 atoms): 1,909 s on 16 vCPUs (Intel Xeon).", "r²SCAN+rVV10 single point on a slab in our DFT code, with a search for lower electronic states, 4 runs (148 to 169 atoms): 378 to 1,142 s each on 16 vCPUs (Intel Xeon).", "optB88-vdW single point on a slab in our DFT code, with a search for lower electronic states, 4 runs (148 to 169 atoms): 132 to 209 s each on 16 vCPUs (AMD EPYC, Intel Xeon).", "RPBE single point on a slab in our DFT code, with a search for lower electronic states, 4 runs (148 to 169 atoms): 94 to 284 s each on 16 vCPUs (AMD EPYC, Intel Xeon).", "rev-vdW-DF2 force constants of an adsorbate by finite differences in our DFT code, 4 runs (169 atoms): 1,804 to 3,424 s each on 16 vCPUs (AMD EPYC, Intel Xeon).", "rev-vdW-DF2 relaxation with a molecule's height held in our DFT code, with the learned potential PET-MAD choosing the steps (169 atoms): 814 s on 16 vCPUs (Intel Xeon)."]}